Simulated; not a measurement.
{"material": "Cd(0001) on In₂O₃(0001) (corundum structure)", "family": "metal films on oxides and halides", "design": {"metal": "Cd(0001)", "substrate": "rh-In2O3(0001)"}, "interface": "Cd(0001) on In₂O₃(0001) (corundum structure)", "metal_structure": "hcp", "model": "A clean film on a clean face, at 0 K. It is strained to a common cell with at least six of its atoms to a layer, and never to a smaller one or a multiple of that, even where the two lattices match, so it usually meets the face at many different sites. The work of adhesion is the work to part them, or twice the metal's surface energy if that is less. The contact angle follows from it by the Young–Dupré equation.", "method": "r²SCAN+rVV10 with PAW at 450 eV, in the DFT code. The learned potential PET-MAD searched for the face's reconstruction and the film's placing, and DFT relaxed the lowest that it found, with the ceramic's lower half held and the film's outer layers rigid. There is no dipole correction. Each material's crystal and surface energy, and an insulator's band edges, were calculated once beforehand, and aren't among this design's timed runs.", "check_against_measurements": {"summary": "The work of adhesion was compared with published wetting, mostly read at second hand (Harding 1970, Ogino 1973, Li 1992, Gladkikh 2015, and others). Nearly all is of liquid drops, whose works were divided by 0.78, the median ratio of the liquids' measured tensions to the calculated surface energies. On 46 pairs, changes were 0.73 J/m² off, against 0.84 for predicting none, but changes of substrate alone were no better than predicting none, and Fe, Co and Ni on silica came out about 1 J/m² too low. So the least change is supported only for a change of metal. A single contact angle, fitted to all pairs, does better, at 0.60. Pairs that reacted in the laboratory were left out, though some are allowed here, such as Ti on MgO. The angle was not scored, and the height and the barrier are unchecked. Three pairs that were found later, on Y₂O₃ and BaTiO₃, were missed by 0.4 to 0.6 J/m², and leave those figures nearly as they are. Only 16 of the listed crystals were compared, so the rest are unchecked, as are films of Sb, Bi and compounds.", "properties": {"work of adhesion": {"bar": "missed, with an error in a change of 0.73 J/m² where at most 0.45 was allowed, and 73% of signs right where 80% were needed", "least_change_taken_as_resolved": "0.8 J/m²"}}, "failed": {"a work of adhesion's change between two substrates": "an error in a change of 0.68 J/m², against a bar of 0.45 and 0.60 for predicting no change"}}, "warnings": ["A barrier below about 1 eV may be no barrier at all, since r²SCAN's Fermi level stops near its own conduction edge, which lies up to 0.8 eV below HSE06's."], "caution": "Some of these results are doubtful; see the notes after them.", "work_of_adhesion_J_per_m2": 0.92, "work_to_part_J_per_m2": 1.11, "work_to_part_before_sides_relax_J_per_m2": 1.83, "work_to_part_by_PET_MAD_J_per_m2": 0.84, "given_back_as_sides_relax_J_per_m2": {"film": 0.29, "ceramic": 0.44}, "contact_angle_degrees": 0, "metal_surface_energy_J_per_m2": 0.46, "ceramic_surface_energy_mean_of_both_faces_J_per_m2": 1.58, "first_layer_above_highest_ceramic_atom_angstrom": 1.94, "first_layer_to_nearest_ceramic_atom": {"Cd–In": {"least_angstrom": 2.81, "mean_angstrom": 3.16, "film_atoms": 13, "film_atoms_near_the_least": 6, "near_means_within_angstrom": 0.35}, "Cd–O": {"least_angstrom": 2.34, "mean_angstrom": 2.86, "film_atoms": 13, "film_atoms_near_the_least": 7, "near_means_within_angstrom": 0.35}}, "in_the_top_angstrom_of_a_cell_of_the_bare_face": "1 In and 3 O", "area_angstrom2": 104.7, "film_principal_strains": [0.0271, 0.0271], "angle_as_laid_between_film_shortest_in_plane_bond_and_face_shortest_repeat_degrees": 13.9, "k_mesh": [3, 3, 1], "electron_barrier_with_HSE06_edges_eV": -0.46, "ceramic_HSE06_gap_on_its_mesh_eV": 2.8, "barrier_range_over_the_middle_atoms_eV": 0.42, "barrier_definition": "The bulk's HSE06 conduction edge, lined up on the electrostatic potential at the slab's middle atoms, less the slab's r²SCAN+rVV10 Fermi level. The range is the span of those atoms' line-ups. That span is between single sites of a thin, relaxed slab, and isn't the mean's error. In 173 test designs the innermost atoms alone moved the mean by at most about 0.25 eV.", "bulk_HSE06_and_r2SCAN_edges_seconds_on_16_CPUs": 55, "structure_relaxed_by_PET_MAD": {"cell_angstrom": [[5.497, 9.522, 0.0], [-10.995, 0.0, 0.0], [0.0, 0.0, 29.678]], "elements": ["In", "In", "In", "In", "O", "O", "O", "O", "O", "O", "O", "O", "O", "O", "O", "O", "In", "In", "In", "In", "In", "In", "In", "In", "O", "O", "O", "O", "O", "O", "O", "O", "O", "O", "O", "O", "In", "In", "In", "In", "In", "In", "In", "In", "O", "O", "O", "O", "O", "O", "O", "O", "O", "O", "O", "O", "In", "In", "In", "In", "In", "In", "In", "In", "O", "O", "O", "O", "O", "O", "O", "O", "O", "O", "O", "O", "In", "In", "In", "In", "Cd", "Cd", "Cd", "Cd", "Cd", "Cd", "Cd", "Cd", "Cd", "Cd", "Cd", "Cd", "Cd", "Cd", "Cd", "Cd", "Cd", "Cd", "Cd", "Cd", "Cd", "Cd", "Cd", "Cd", "Cd", "Cd", "Cd", "Cd", "Cd", "Cd", "Cd", "Cd", "Cd", "Cd", "Cd", "Cd", "Cd", "Cd", "Cd", "Cd", "Cd", "Cd", "Cd", "Cd", "Cd", "Cd", "Cd", "Cd", "Cd", "Cd", "Cd", "Cd"], "positions_angstrom": [[-2.75, 1.589, 5.5], [-0.002, 6.35, 5.5], [-8.248, 1.589, 5.5], [-5.499, 6.35, 5.5], [0.769, 1.693, 5.641], [3.518, 6.454, 5.641], [-4.728, 1.693, 5.641], [-1.98, 6.454, 5.641], [0.897, 4.583, 5.643], [3.646, 9.344, 5.643], [-4.6, 4.583, 5.643], [-1.851, 9.344, 5.643], [-1.669, 3.248, 5.644], [1.08, 8.009, 5.644], [-7.166, 3.248, 5.644], [-4.418, 8.009, 5.644], [-5.498, 0.001, 6.588], [-2.749, 4.762, 6.588], [-0.0, 0.001, 6.588], [2.748, 4.762, 6.588], [-0.0, 3.174, 7.047], [2.749, 7.935, 7.047], [-5.497, 3.174, 7.047], [-2.749, 7.935, 7.047], [-0.834, 1.441, 8.082], [1.915, 6.201, 8.082], [-6.331, 1.441, 8.082], [-3.582, 6.201, 8.082], [-3.579, 3.316, 8.079], [-0.83, 8.077, 8.079], [-9.076, 3.316, 8.079], [-6.328, 8.077, 8.079], [-1.084, 4.764, 8.082], [-3.833, 0.003, 8.082], [-6.582, 4.764, 8.082], [-9.33, 0.003, 8.082], [-2.749, 1.587, 8.978], [-0.0, 6.348, 8.978], [-8.246, 1.587, 8.978], [-5.497, 6.348, 8.978], [-5.511, -0.022, 9.643], [-2.722, 4.762, 9.642], [-0.0, 0.001, 9.483], [2.735, 4.785, 9.643], [-1.748, 0.115, 10.742], [0.807, 4.909, 10.556], [-7.436, 0.153, 10.569], [-4.68, 4.956, 10.495], [-1.909, 3.009, 10.569], [0.847, 7.772, 10.56], [-7.442, 2.994, 10.491], [-4.721, 7.957, 10.748], [-4.365, 1.579, 10.494], [-1.653, 6.371, 10.56], [-10.02, 1.46, 10.738], [-7.146, 6.368, 10.571], [-0.01, 3.216, 11.632], [2.721, 7.907, 11.638], [-5.496, 3.176, 11.373], [-2.706, 7.928, 11.637], [-2.798, 1.634, 12.076], [0.003, 6.352, 12.039], [-8.18, 1.616, 12.075], [-5.513, 6.282, 12.078], [-0.766, 4.684, 13.091], [1.933, 9.436, 12.956], [-6.336, 4.551, 12.929], [-3.537, 9.457, 13.071], [-0.911, 1.734, 13.064], [1.831, 6.519, 13.094], [-6.268, 1.762, 12.925], [-3.642, 6.488, 12.956], [1.705, 3.14, 12.947], [4.457, 7.869, 13.072], [-3.884, 3.217, 12.924], [-1.06, 7.848, 13.093], [0.024, 9.516, 13.702], [-2.752, 4.794, 13.692], [-5.492, 9.524, 12.368], [-8.265, 4.744, 13.706], [-8.768, 2.646, 16.025], [-5.495, 3.174, 14.633], [-7.096, 5.199, 16.323], [-0.606, 1.689, 15.364], [-2.963, 3.644, 16.319], [-4.311, 6.362, 15.996], [4.372, 8.161, 15.366], [-0.087, 4.586, 15.479], [-1.462, 7.323, 15.507], [-3.698, 9.259, 15.374], [1.598, 7.158, 15.489], [-6.377, 0.774, 16.335], [-3.35, 0.633, 16.0], [-6.829, 2.195, 18.767], [-3.84, 2.615, 18.816], [-5.713, 4.996, 18.802], [-9.765, 1.312, 18.647], [-0.829, 3.492, 18.548], [-2.82, 5.745, 18.698], [-5.01, 7.954, 18.618], [2.06, 4.312, 18.719], [0.033, 6.418, 18.12], [-2.094, 8.65, 18.624], [3.011, 7.164, 18.571], [0.852, 9.242, 18.712], [-1.64, 0.519, 18.617], [-8.427, 2.542, 21.392], [-5.467, 3.275, 21.392], [-7.581, 5.472, 21.392], [-0.393, 1.81, 21.392], [-2.507, 4.007, 21.392], [-4.621, 6.204, 21.392], [4.259, 8.402, 21.392], [0.453, 4.739, 21.392], [-1.661, 6.937, 21.392], [-3.776, 9.134, 21.392], [1.299, 7.669, 21.392], [-6.313, 0.345, 21.392], [-3.353, 1.077, 21.392], [-6.736, 2.054, 24.178], [-3.776, 2.786, 24.178], [-5.89, 4.984, 24.178], [-9.696, 1.321, 24.178], [-0.816, 3.519, 24.178], [-2.93, 5.716, 24.178], [-5.044, 7.913, 24.178], [2.145, 4.251, 24.178], [0.03, 6.448, 24.178], [-2.084, 8.646, 24.178], [2.99, 7.181, 24.178], [0.876, 9.378, 24.178], [-1.661, 0.589, 24.178]]}, "structure_relaxed_by_DFT": {"cell_angstrom": [[5.497, 9.522, 0.0], [-10.995, 0.0, 0.0], [0.0, 0.0, 29.678]], "elements": ["In", "In", "In", "In", "O", "O", "O", "O", "O", "O", "O", "O", "O", "O", "O", "O", "In", "In", "In", "In", "In", "In", "In", "In", "O", "O", "O", "O", "O", "O", "O", "O", "O", "O", "O", "O", "In", "In", "In", "In", "In", "In", "In", "In", "O", "O", "O", "O", "O", "O", "O", "O", "O", "O", "O", "O", "In", "In", "In", "In", "In", "In", "In", "In", "O", "O", "O", "O", "O", "O", "O", "O", "O", "O", "O", "O", "In", "In", "In", "In", "Cd", "Cd", "Cd", "Cd", "Cd", "Cd", "Cd", "Cd", "Cd", "Cd", "Cd", "Cd", "Cd", "Cd", "Cd", "Cd", "Cd", "Cd", "Cd", "Cd", "Cd", "Cd", "Cd", "Cd", "Cd", "Cd", "Cd", "Cd", "Cd", "Cd", "Cd", "Cd", "Cd", "Cd", "Cd", "Cd", "Cd", "Cd", "Cd", "Cd", "Cd", "Cd", "Cd", "Cd", "Cd", "Cd", "Cd", "Cd", "Cd", "Cd", "Cd", "Cd"], "positions_angstrom": [[-2.75, 1.589, 5.5], [-0.002, 6.35, 5.5], [-8.248, 1.589, 5.5], [-5.499, 6.35, 5.5], [0.769, 1.693, 5.641], [3.518, 6.454, 5.641], [-4.728, 1.693, 5.641], [-1.98, 6.454, 5.641], [0.897, 4.583, 5.643], [3.646, 9.344, 5.643], [-4.6, 4.583, 5.643], [-1.851, 9.344, 5.643], [-1.669, 3.248, 5.644], [1.08, 8.009, 5.644], [-7.166, 3.248, 5.644], [-4.418, 8.009, 5.644], [-5.498, 0.001, 6.588], [-2.749, 4.762, 6.588], [-0.0, 0.001, 6.588], [2.748, 4.762, 6.588], [-0.0, 3.174, 7.047], [2.749, 7.935, 7.047], [-5.497, 3.174, 7.047], [-2.749, 7.935, 7.047], [-0.834, 1.441, 8.082], [1.915, 6.201, 8.082], [-6.331, 1.441, 8.082], [-3.582, 6.201, 8.082], [-3.579, 3.316, 8.079], [-0.83, 8.077, 8.079], [-9.076, 3.316, 8.079], [-6.328, 8.077, 8.079], [-1.084, 4.764, 8.082], [-3.833, 0.003, 8.082], [-6.582, 4.764, 8.082], [-9.33, 0.003, 8.082], [-2.749, 1.587, 8.978], [0.0, 6.348, 8.978], [-8.246, 1.587, 8.978], [-5.497, 6.348, 8.978], [-5.506, -0.015, 9.662], [-2.729, 4.763, 9.662], [-0.0, 0.0, 9.494], [2.74, 4.779, 9.662], [-1.765, 0.129, 10.699], [0.806, 4.907, 10.523], [-7.44, 0.15, 10.536], [-4.689, 4.948, 10.474], [-1.904, 3.007, 10.536], [0.851, 7.769, 10.523], [-7.432, 2.99, 10.47], [-4.722, 7.935, 10.704], [-4.367, 1.593, 10.472], [-1.653, 6.376, 10.525], [-10.004, 1.468, 10.702], [-7.145, 6.372, 10.538], [-0.008, 3.218, 11.612], [2.722, 7.912, 11.614], [-5.496, 3.178, 11.4], [-2.709, 7.928, 11.616], [-2.802, 1.658, 12.071], [0.003, 6.354, 12.022], [-8.158, 1.606, 12.071], [-5.528, 6.273, 12.074], [-0.792, 4.686, 13.026], [1.929, 9.441, 12.891], [-6.37, 4.551, 12.91], [-3.533, 9.443, 13.032], [-0.903, 1.748, 13.027], [1.847, 6.499, 13.029], [-6.246, 1.734, 12.904], [-3.64, 6.48, 12.894], [1.715, 3.143, 12.885], [4.444, 7.875, 13.03], [-3.867, 3.252, 12.906], [-1.045, 7.878, 13.026], [0.063, 9.504, 13.733], [-2.754, 4.834, 13.728], [-5.493, 9.528, 12.38], [-8.296, 4.725, 13.735], [-8.745, 2.606, 15.978], [-5.487, 3.181, 14.668], [-7.166, 5.309, 16.252], [-0.581, 1.719, 15.342], [-2.813, 3.631, 16.268], [-4.377, 6.33, 15.96], [4.334, 8.202, 15.353], [-0.061, 4.629, 15.452], [-1.473, 7.312, 15.465], [-3.73, 9.218, 15.355], [1.559, 7.194, 15.439], [-6.451, 0.713, 16.259], [-3.336, 0.698, 15.971], [-6.808, 2.138, 18.693], [-3.846, 2.644, 18.706], [-5.76, 4.968, 18.69], [-9.741, 1.282, 18.561], [-0.787, 3.489, 18.532], [-2.876, 5.71, 18.571], [-5.044, 7.927, 18.546], [2.101, 4.266, 18.58], [0.029, 6.418, 18.315], [-2.112, 8.595, 18.523], [2.976, 7.187, 18.502], [0.859, 9.291, 18.578], [-1.64, 0.541, 18.556], [-8.431, 2.523, 21.202], [-5.47, 3.256, 21.202], [-7.585, 5.453, 21.202], [-0.396, 1.791, 21.202], [-2.51, 3.988, 21.202], [-4.625, 6.186, 21.202], [4.255, 8.383, 21.202], [0.45, 4.721, 21.202], [-1.665, 6.918, 21.202], [-3.779, 9.115, 21.202], [1.295, 7.65, 21.202], [-6.316, 0.326, 21.202], [-3.356, 1.059, 21.202], [-6.739, 2.035, 23.988], [-3.779, 2.768, 23.988], [-5.893, 4.965, 23.988], [-9.699, 1.303, 23.988], [-0.819, 3.5, 23.988], [-2.933, 5.697, 23.988], [-5.048, 7.895, 23.988], [2.141, 4.232, 23.988], [0.027, 6.43, 23.988], [-2.088, 8.627, 23.988], [2.987, 7.162, 23.988], [0.872, 9.36, 23.988], [-1.665, 0.57, 23.988]]}, "work_of_adhesion_is_capped": "The calculated work to part is larger than the metal's own work of cohesion, so the work of adhesion is the latter. The work to part is the interface's, and a margin of under about 0.1 J/m² doesn't settle which would break first.", "notes_on_the_results": {"known_limit": "The work to part is the strained film's, while the metal's surface energy is the unstrained one. The contact angle, the cap on the work of adhesion and any interface energy therefore mix the two, and may be biased where the strain changes the film's area by over 5%, as it does in this cell. The size of that bias wasn't calculated. The size of a negative barrier is unsure. Such a value says only that this method finds no barrier, with r²SCAN+rVV10's Fermi level above even HSE06's bulk conduction edge. Electrons can then enter the ceramic and bend its bands over 1 to 3 nm, so the value depends on the depth at which it's read, which here is the middle of a thin slab. On TiO₂ and titanates, and less so on NaTaO₃ and WO₃, a negative value may come more from the line-up than from bending, as it depends on which atoms place the edge. Which atoms place the edge correctly wasn't established.", "warnings": ["The first layer has been pulled out of shape. For 1 of its 13 Cd, the nearest atom of the film's other layers is 4.36 Å away, against 3.30 Å as it was laid. Parting the film just behind that layer wasn't calculated.", "The ceramic's top, from which the height is taken, is at its highest In, and 0.67 Å above the bare face's. Of the atoms in its outer 1 Å, 3 of 7 In have risen by 0.66 to 0.67 Å and 1 of 7 In has sunk by 0.69 Å. The rest have kept their heights within 0.1 Å."]}, "run_times": ["search of a film's placings with PET-MAD (132 atoms): 148 s on 16 vCPUs (AMD EPYC).", "r²SCAN+rVV10 relaxation of a slab, 5 runs (52 to 132 atoms): 77 to 955 s each on 16 vCPUs (AMD EPYC).", "r²SCAN+rVV10 levels of a slab (132 atoms): 123 s on 16 vCPUs (AMD EPYC)."]}